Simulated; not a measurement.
{"formula": "LiClO4·3H2O", "space_group": "P6_3mc", "property": "large polarons", "method": {"name": "r²SCAN+rVV10, by Fröhlich's model and Feynman's solution of it, from the band masses, the Born charges and the vibrations at Γ, with the response to a field in r²SCAN", "program": "dft", "known_error": "In our tests on six simple semiconductors and halides, the electrons' coupling lay within 20% of the value that follows from measurements in five (listed by Devreese, arXiv:cond-mat/0004497) and was half of it in CuCl (whose measured phonon we took from memory), and holes, edges of d or f bands and compounds of Pb, Bi or Po weren't tested."}, "notes": ["Masses are in electron masses, at the polar phonons' energy from each band edge, and α is the Fröhlich coupling. The model leaves out short-range forces, which can trap a carrier whatever its α.", "The remaining notes are on the crystal's structure and ground state.", "The gap in r²SCAN+rVV10 is typically 20 to 30% too narrow, by our tests."], "values": {"electron_frohlich_coupling": 3.07, "electron_polaron_binding_meV": 217, "electron_polaron_mass_m_e": 1.1, "hole_frohlich_coupling": 16.2, "hole_polaron_binding_meV": null, "hole_polaron_mass_m_e": null, "mean_longitudinal_polar_phonon_meV": 68}, "structure": {"cell": {"a": 7.566, "c": 5.254}, "sites": [["Li", "2a", 0, 0, 0], ["H", "12d", 0.0653, 0.3345, 0.2561], ["Cl", "2b", "1/3", "2/3", 0.7268], ["O", "2b", "1/3", "2/3", 0.4525], ["O", "6c", 0.1227, 0.8773, 0.2499], ["O", "6c", 0.4375, 0.5625, 0.8218]], "relaxed_in": "r²SCAN+rVV10", "starting_structure": "a measured one from the Crystallography Open Database"}, "ground_state": {"method": "r²SCAN+rVV10", "program": "dft", "energy_above_hull_meV_per_atom": 9, "magnetic_order": "none"}, "notes_on_the_results": {"notes": ["ε∞ is 2.27 and ε₀ is 5.68, and 1/ε∞ − 1/ε₀, as a mean over directions, is 0.265. The longitudinal polar modes that screen most lie between 22 and 143 meV. One mean stands for them only roughly.", "Electrons, at Γ: the conductivity mass is 0.58, and α uses ⟨√m⟩² = 0.58. Summed over the polar modes, α is 3.07, and with a mean phonon of 68 meV the length √(ħ/2mω) is 9.8 Å. The polaron is bound by 217 meV, and its mass is 1.1.", "Holes, at K: the conductivity mass is 14, and α uses ⟨√m⟩² = 16. Summed over the polar modes, α is 16.16, and with a mean phonon of 67 meV the length √(ħ/2mω) is 1.9 Å. The polaron is bound by 2040 meV, and its mass is 31000. With the band's anisotropy, the coupling is taken to add to the polaron's mass as α = 19.08 would in a round band. By direction and band, the masses run from about 5.0 to 22 or more, so one mass stands for them only roughly. The polaron's binding and mass count as no value, since so strongly coupled a carrier may well trap itself and hop, which a large polaron's model doesn't describe.", "The remaining notes are on the crystal's structure and ground state.", "Its volume ends 7% smaller than in the measured structure from which it began. The calculation leaves out thermal and zero-point expansion."]}, "run_times": {"this_property": ["r²SCAN+rVV10 finite-difference Γ-point phonons with their ground state (30 atoms, 45 k-points): 76 s on 16 vCPUs (AMD EPYC).", "r²SCAN DFPT permittivity and Born charges with their ground state (30 atoms, 45 k-points, further k-points of its own for the field's response): 9 s on 16 vCPUs (AMD EPYC).", "r²SCAN+rVV10 single point with band energies, 2 runs (30 atoms, 45 k-points): 10 s (bands at 42 k-points) and 14 s (bands at 57 k-points) on 16 vCPUs (AMD EPYC).", "r²SCAN+rVV10 single point with band energies (30 atoms, 45 k-points, bands at 1 k-point): 10 s on 4 vCPUs (AMD EPYC).", "Together these used 30 vCPU-minutes."]}}